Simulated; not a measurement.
{"formula": "Sr2Pt4GaAs3", "space_group": "P-4m2", "property": "optical response and colour of a metal", "method": {"name": "r²SCAN", "program": "dft", "known_error": "In our tests on 21 metals, its reflectance near 633 nm missed the measured one by 4 percentage points in the median, but by 19 to 28 in copper, TiN and AuAl₂, and in an earlier test by 38 in VN."}, "notes": ["The spectrum is that of independent particles, without local fields or spin–orbit coupling. The free electrons' damping isn't calculated, but taken as 0.1 eV. The transitions between bands are smeared by 0.1 eV, and their lifetimes, which would smooth peaks and dips, are left out.", "A reflectance is a flat surface's at normal incidence, and the colour is that of its mirror reflection in daylight. They and ε are means over polarisations. The film is free-standing and has that mean ε, and the sunlight is AM1.5G. The sphere is far smaller than the wavelength, and a value for a range is a mean over photon energy.", "The lowest plasmon is taken as the first energy at which ε₁ rises through zero with an ε₂ under 2, or under 5 if that zero is sharp. The strongest peak of energy loss can lie far higher. Over 8 eV ε₁ often grazes zero, so the plasmon can be many eV wide, and another zero could have counted. Its energy hasn't been tested against measurement."], "values": {"unscreened_plasma_energy_of_free_electrons_eV": 4.24, "least_unscreened_plasma_energy_over_polarisations_eV": 2.79, "polarisation_of_plasmon_and_onset": "across c", "lowest_plasmon_eV": 14.29, "interband_onset_eV": null, "reflectance_percent": {"450 nm": 39, "550 nm": 49, "633 nm": 52, "650 nm": 53}, "permittivity_at_633_nm": {"ε1": -3.2, "ε2": 13}, "interband_ε2": {"0.5 eV": 56, "0.75 eV": 42, "1 eV": 26, "1.25 eV": 18, "1.5 eV": 15, "2 eV": 13, "3 eV": 7.3, "5 eV": 6.3}, "plasmonic_quality_−ε1/ε2_at_633_nm": 0.24, "colour_CIELAB": {"L*": 76, "a*": -1, "b*": 11, "C*": 11}, "sunlight_absorbed_by_an_opaque_piece_percent": 43, "daylight_through_a_10_nm_film_percent": 38, "width_of_hyperbolic_range_eV": 0.0, "absorption_of_a_small_sphere_in_water_um2_per_um3": {"400 to 700 nm": 25, "700 to 1350 nm": 7.5}, "mean_interband_ε2_from_800_to_2500_nm": 30}, "structure": {"cell": {"a": 4.427, "c": 10.123}, "sites": [["Sr", "2g", 0, 0.5, 0.249], ["Pt", "1a", 0, 0, 0], ["Pt", "1b", 0.5, 0.5, 0], ["Pt", "2g", 0, 0.5, 0.6222], ["Ga", "1c", 0.5, 0.5, 0.5], ["As", "1d", 0, 0, 0.5], ["As", "2g", 0, 0.5, 0.8709]], "relaxed_in": "r²SCAN", "starting_structure": "a calculated one from the Alexandria database"}, "ground_state": {"method": "r²SCAN", "program": "dft", "energy_above_hull_meV_per_atom": 102, "magnetic_order": "none"}, "notes_on_the_results": {"notes": ["The free electrons' plasma energy is 4.24 eV (4.8 across c and 2.8 along c). The plasmon is given for light polarised across c, where the crystal conducts best. That polarisation's ε₁ first rises through zero at 2.24 eV, but with an ε₂ of 10 that is too damped to count as a plasmon. The lowest zero that is sharp, or has little loss, is the plasmon at 14.29 eV.", "Up to 8 eV, the mean ε₂ of the transitions between bands has a local peak of 7.1 at 6.1 eV. For light polarised across c, the ε₂ of the transitions between bands is already over 1 at 0.3 eV, the lowest energy that is looked at, so no onset is given. A clear window, in which it stays under 1 just above the plasmon, is looked for only where the plasmon lies under 5 eV.", "At 633 nm, by axis, ε is −1.4 + 12i across c and −7.0 + 16i along c. Depending on the polarisation, it reflects 48% across c and 60% along c, a contrast of 12 points.", "Between 0.5 and 5 eV, a small sphere of it in water absorbs with its most prominent peak at 2.61 eV, where its cross-section for each volume is 34 μm² per μm³ and ε is −2.2 + 4.5i for the polarisation that absorbs most. By 5 eV that cross-section has risen further, to 44. The sphere's plasmon needs ε₁ near −3.5 and a small ε₂.", "From 6.03 eV to 6.76 eV, ε₁ is negative for one polarisation and positive for another, and that is the widest of several such stretches. But to count as hyperbolic it has to be larger in size than ε₂ in both, and no such range is 0.05 eV wide. Within that stretch it comes nearest at 6.28 eV, where ε is 1.5 + 7.2i across c and −0.28 + 6.6i along c."]}, "run_times": {"this_property": ["r²SCAN single point with independent-particle optics (10 atoms, 294 k-points, 147-point k-mesh for the optics, 166 bands, k·p interpolation between the k-points): 2.8 min on 4 vCPUs (Intel Xeon)."]}}